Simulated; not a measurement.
{"formula": "LaHBrCl", "space_group": "R3m", "property": "one free layer's structure and bands, and the energy to peel it off the crystal", "method": {"name": "r²SCAN+rVV10, with HSE06 for the gap that is marked so", "program": "dft", "known_error": "In our tests its exfoliation energies lay within the wide scatter of measurements for three crystals and 35% under the one measurement for a fourth, the gaps of 11 monolayers were on average a fifth narrower than tunnelling spectra give on a substrate (which itself narrows them), and the ionisation energies of three dichalcogenides were within 0.15 eV of the usual values on a substrate, so that with the narrow gaps their affinities came out 0.4 to 0.6 eV too large, while wide-gap BN's ionisation energy was 1.5 eV too small. Those tests were all without HSE06."}, "notes": ["The layer is polar, so its ionisation energies and affinities are for its lower face and then its upper one, by the heights in its structure.", "The layer's values leave out spin–orbit coupling.", "The shortest contact between the crystal's layers is Br–Cl.", "The layer was relaxed with about 14 Å of vacuum between its images, keeping its symmetry, and wasn't tested for distortions or unstable vibrations. Its cell is converged to about 0.3% by its stress, with any steps made between relaxations in fixed cells.", "The space group and the ground state are the bulk crystal's, as are the sizes of the errors in the later notes, though their warnings about the method hold for the layer too.", "The remaining notes are on the crystal's structure and ground state.", "The gap of a halide in r²SCAN+rVV10 is typically 25 to 35% too narrow, by our tests."], "caution": "Some of these results are doubtful; see the notes after them.", "structure": {"free_layer": {"layer_group_in_its_standard_setting": "p3m1", "cell": {"a": 4.068, "b": 4.068, "gamma": 120.0}, "columns": ["element", "x", "y", "height_Å"], "atoms": [["La", 0.3333, 0.6667, -0.109], ["H", 0.6667, 0.3333, -0.091], ["Br", 0.0, 0.0, 1.864], ["Cl", 0.0, 0.0, -1.864]], "relaxed_in": "r²SCAN+rVV10"}, "bulk_crystal": {"cell": {"a": 4.068, "c": 20.093}, "sites": [["La", "3a", 0, 0, 0], ["H", "3a", 0, 0, 0.3344], ["Br", "3a", 0, 0, 0.7649], ["Cl", "3a", 0, 0, 0.5798]], "relaxed_in": "r²SCAN+rVV10", "starting_structure": "a calculated one from the Alexandria database"}}, "values": {"exfoliation_energy_meV_per_Å2": 12.1, "exfoliation_energy_meV_per_atom": 43, "layer_band_gap_eV": 4.49, "layer_gap_is_direct": false, "layer_least_direct_gap_eV": 4.64, "layer_valence_top_at": "a point 0.3 of the way from Γ to K", "layer_conduction_bottom_at": "K", "layer_band_gap_hse06_eV": 5.44, "layer_ionisation_energy_eV": [7.59, 7.68], "layer_electron_affinity_eV": [3.1, 3.18], "layer_step_in_vacuum_level_eV": 0.09, "layer_magnetic_order": "none", "layer_thickness_between_outermost_nuclei_Å": 3.73, "layer_strain_when_freed_percent": 0.0, "layer_spacing_in_the_crystal_Å": 6.7, "shortest_contact_between_layers_Å": 3.79}, "ground_state": {"method": "r²SCAN+rVV10", "program": "dft", "energy_above_hull_meV_per_atom": 0, "magnetic_order": "none"}, "notes_on_the_results": {"notes": ["Where the edges lie is less sure than the gap, since other valleys may come close.", "In HSE06, by the DFT code, at the same positions and without spin–orbit coupling or a dipole correction, the layer's gap is 5.44 eV, indirect by 0.17 eV. The crystal's gap in HSE06 is 5.23 eV."]}, "run_times": {"this_property": ["r²SCAN+rVV10 single point, 6 runs (4 atoms): from 6 s (36 k-points, cell with vacuum) to 13 s (144 k-points) on 4 vCPUs (Intel Xeon), summing to 53 s.", "r²SCAN+rVV10 relaxation in a fixed cell, 3 runs (4 atoms): from 10 s (36 k-points, cell with vacuum, 4 steps) to 13 s (36 k-points, cell with vacuum, 5 steps) on 4 vCPUs (Intel Xeon), summing to 33 s.", "r²SCAN+rVV10 single point with band energies, 3 runs (4 atoms, 36 k-points, cell with vacuum): from 12 s (bands at 21 k-points) to 20 s (bands at 61 k-points) on 4 vCPUs (Intel Xeon), summing to 47 s.", "HSE06 single point with band energies, 2 runs (4 atoms): 9 s (64 k-points, bands at 7 k-points) and 16 s (36 k-points, bands at 8 k-points, cell with vacuum) on 16 vCPUs.", "Together these used 16 vCPU-minutes."]}}